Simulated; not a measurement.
{"formula": "Cs3CeEr2S6", "space_group": "C2/m", "property": "refractive index and optical absorption", "method": {"name": "r²SCAN+rVV10 by independent particles, moved to HSE06's gap, without excitons, local fields, phonons or spin–orbit coupling", "program": "our DFT code", "known_error": "We have no test on magnets or with 4f electrons held in the core, and in our tests on 54 other crystals with direct gaps over 1.2 eV, it missed the refractive index measured below the gap by 3% on average."}, "notes": ["Spin–orbit coupling, which is left out, splits a partly filled f shell, and may change the gap and this spectrum markedly.", "The onsets share the error of HSE06's gap. We have no test on such magnets, and in our tests on 44 magnetic insulators of 3d metals HSE06 missed the measured gap by 0.7 eV on average.", "The remaining notes are on the crystal's structure and ground state.", "Er is calculated as trivalent, with its 4f electrons held in the core, so their moment and levels are left out. Its PAW file is pslibrary's, regenerated with an added f projector that was set by agreement with VASP.", "r²SCAN leaves the 4f electron of trivalent Ce at the Fermi level, which can make an insulator a metal. A partly filled 4f shell has several states in r²SCAN, and a calculation can end in one that is up to 0.1 eV per atom above the lowest.", "Beside the open 4f shell of trivalent Ce, Eu or Yb, the gap in r²SCAN+rVV10 usually opens at the 4f levels, and was 4 to 8 times too narrow in our tests on five oxides.", "r²SCAN+rVV10 can choose the wrong magnetic order, or give one to a crystal that really has none."], "caution": "Some of these results are doubtful; see the notes after them.", "values": {"refractive_index_at_long_wavelengths": 2.02, "electronic_permittivity": 4.08, "refractive_index_at_589_nm": 2.07, "refractive_index_at_589_nm_by_polarisation": {"perpendicular to the ab plane": 2.03, "at 32° from a": 2.09, "at 32° from b": 2.09}, "birefringence_at_long_wavelengths": 0.049, "birefringence_at_589_nm": 0.056, "abbe_number": 27, "onset_of_direct_absorption_at_1_per_μm_eV": 5.15, "onset_above_band_gap_eV": 2.36, "onset_of_direct_absorption_at_10_per_μm_eV": 5.26, "direct_absorption_at_589_nm_per_μm": 0, "efficiency_of_an_ideal_solar_cell_0.5_μm_thick_by_direct_absorption_percent": 2.8}, "structure": {"cell": {"a": 7.094, "b": 12.287, "c": 8.355, "beta": 106.44}, "sites": [["Cs", "2a", 0, 0, 0], ["Cs", "4g", 0, 0.3351, 0], ["Ce", "2d", 0, 0.5, 0.5], ["Er", "4h", 0, 0.1668, 0.5], ["S", "4i", 0.2148, 0, 0.6826], ["S", "8j", 0.2342, 0.327, 0.6835]], "relaxed_in": "r²SCAN+rVV10", "starting_structure": "a calculated one from the Alexandria database"}, "ground_state": {"method": "r²SCAN+rVV10", "program": "our DFT code", "energy_above_hull_meV_per_atom": 9, "magnetic_order_without_the_4f_moments_of_Er": "antiferromagnetic"}, "notes_on_the_results": {"notes": ["Every transition is moved up by 2.19 eV, which makes the least direct gap 2.79 eV, as in HSE06. That is also its band gap.", "The transition across r²SCAN+rVV10's least direct gap is forbidden or nearly so: its Kane energy 2|p|²/m is under 0.01 eV. The first transition at that point whose mean Kane energy is 1 eV or more lies 2.39 eV higher.", "Direct absorption that is under 1 per μm, but can still matter in a thick piece, begins at the least direct gap of 2.79 eV.", "Some polarisation reaches 1 per μm at 3.21 eV, but from 4.23 to 5.11 eV none does, and only at 5.17 eV do they all. The first polarisation lies at 32° from b and the last at 25° from a, 72° apart. In between, the strongest absorption falls back to 0.24 per μm, at 4.54 eV.", "Up to 10 eV, the mean ε₂, smoothed by 0.1 eV, has peaks of 4.9 at 6.4 eV and 8.2 at 9.4 eV.", "Sunlight (AM1.5G) offers 3.2 mA/cm² above the band gap of 2.79 eV, of which a film 500 nm thick on a mirror, with no reflection at its front, absorbs 1.3. With only the radiative loss of a perfect absorber with that gap, a film's efficiency would be 2.8%. That is as uncertain as the absorption near the edge.", "The shift exceeds the gap that it corrects, so the strength of the absorption near the edge is uncertain. Where that absorption is strong, the index is uncertain too, even at long wavelengths. In a magnet one shift for all transitions is crude, and those within an ion's own shell, which colour many such crystals, are missing. The 4f electrons of Er are held in the core, so every transition from or to them is missing, and the real crystal can absorb light below these onsets. r²SCAN+rVV10 misplaces the f levels of Ce, so the transitions from or to them are unreliable.", "A weaker band lies below the main absorption, and the onset at 1 per μm may be either's."]}, "run_times": {"this_property": ["Our DFT code, HSE06 single point with band energies (24 atoms, 12 k-points, bands at 6 k-points, spin-polarised): 12 min on 32 vCPUs (Intel Xeon).", "Our DFT code, r²SCAN+rVV10 single point with independent-particle optics, 2 runs (24 atoms, 72 k-points, spin-polarised): 2.5 min (1 k-point for the optics, 82 empty bands) and 90 min (167 empty bands, k·p interpolation between the k-points) on 16 vCPUs (Intel Xeon).", "Together these used 31 vCPU-hours."]}}